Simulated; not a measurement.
{"formula": "KAlSnS4", "space_group": "I-4", "property": "Bader charges", "method": {"name": "r²SCAN+rVV10, with Bader's analysis of the density", "program": "our DFT code", "known_error": "In our tests on over 100 crystals, our DFT code's and VASP's mean charges of an element differed by 0.01 e in the median, and by about 0.3 e at most, in perchlorates, where our DFT code's match a calculation with all the electrons."}, "notes": ["A Bader charge is not an oxidation state: in a salt it's usually smaller, and in an alloy it also counts how the atoms share the space.", "Our own script averages the atoms' charges, and gives any maximum of the density on a bond between two like atoms of a non-metal or metalloid to those atoms.", "The values leave out spin–orbit coupling.", "The remaining notes are on the crystal's structure and ground state.", "The gap in r²SCAN+rVV10 is typically 20 to 30% too narrow, by our tests."], "values": {"mean_charges_e": {"K": 0.83, "Al": 2.33, "Sn": 1.62, "S": -1.19}, "mean_basin_volumes_Å3": {"K": 20.4, "Al": 5.8, "Sn": 18.1, "S": 35.7}}, "structure": {"cell": {"a": 6.724, "c": 8.48}, "sites": [["K", "2a", 0, 0, 0], ["Al", "2c", 0, 0.5, 0.25], ["Sn", "2b", 0, 0, 0.5], ["S", "8g", 0.1783, 0.24, 0.3448]], "relaxed_in": "r²SCAN+rVV10", "starting_structure": "a calculated one from the Alexandria database"}, "ground_state": {"method": "r²SCAN+rVV10", "program": "our DFT code", "energy_above_hull_meV_per_atom": 71, "magnetic_order": "none"}, "notes_on_the_results": {"notes": ["The basins leave out 2% of the cell, where the density is under 0.001 electrons per bohr³."]}, "run_times": {"this_property": ["Our DFT code, r²SCAN+rVV10 single point with Bader charges (7 atoms, 192 k-points): 24 s on 4 vCPUs (Intel Xeon)."]}}